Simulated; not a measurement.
{"material": "amorphous B₄₇N₄₆C₇ at 3.114 g/cm³", "nominal_atomic_percent": {"B": 47.0, "C": 7.0, "N": 46.0}, "how_its_cells_were_made": "Learned potentials (NEPs) cooled 6 melts of about 100 atoms (starting temperature 5300 to 6400 K) at 52 to 740 K/ps, at the stated density. Of several coolings of each, the amorphous one of lowest energy was annealed by the learned potential PET-MAD. The amorphous ones were 6 from NEP89. VASP, in r²SCAN+rVV10 without spin, then relaxed each glass's atoms at 0 K. Springs hindered gas molecules from forming while it was hot. The density is an input. So fast a quench leaves far more dangling bonds than a real film has, and the composition may really crystallise or unmix.", "cell": "Number 4 of 6. One cell's values scatter about the glass's.", "atoms_in_the_cell": {"B": 48, "C": 7, "N": 46}, "structure": {"method": "A learned potential's quench, last relaxed in r²SCAN+rVV10 by our DFT code.", "cubic_cell_side_angstrom": 8.729, "positions_angstrom": {"B": [[8.59, 3.31, 3.8], [0.68, 0.85, 4.09], [6.23, 3.91, 6.79], [5.77, 5.84, 3.71], [5.15, 3.13, 0.03], [3.37, 1.45, 4.55], [1.85, 2.69, 2.84], [6.33, 3.11, 2.27], [0.46, 3.84, 1.24], [6.79, 4.83, 0.44], [4.17, 6.17, 5.64], [1.4, 0.83, 0.18], [3.95, 8.72, 5.15], [7.89, 7.31, 3.59], [2.72, 4.02, 1.03], [7.39, 2.12, 5.48], [2.41, 0.27, 2.55], [5.54, 0.14, 7.44], [7.83, 5.3, 2.65], [5.55, 6.45, 7.84], [4.34, 8.42, 1.06], [0.02, 7.77, 5.8], [3.7, 6.98, 3.02], [3.62, 5.06, 7.79], [0.73, 0.68, 6.65], [7.65, 1.18, 3.07], [7.55, 8.02, 7.99], [6.43, 7.27, 5.67], [4.0, 2.24, 1.96], [2.98, 8.12, 7.34], [0.68, 5.37, 4.88], [0.08, 8.65, 1.37], [2.52, 2.15, 7.02], [2.27, 7.19, 0.8], [4.48, 5.83, 1.27], [4.03, 4.25, 3.39], [4.34, 2.11, 6.69], [3.07, 3.96, 5.7], [2.04, 7.59, 5.06], [5.86, 1.53, 5.2], [0.12, 6.15, 0.63], [0.4, 3.52, 6.56], [6.43, 0.9, 1.05], [6.58, 7.18, 1.43], [1.33, 6.49, 2.82], [7.92, 1.54, 8.05], [5.04, 0.3, 3.07], [3.68, 1.38, 8.17]], "C": [[6.5, 4.48, 4.34], [4.63, 7.87, 3.99], [4.96, 1.74, 3.95], [1.43, 6.27, 7.25], [2.09, 0.78, 7.55], [8.39, 4.74, 7.3], [1.75, 3.44, 7.56]], "N": [[7.14, 4.61, 7.69], [0.08, 1.23, 0.43], [5.83, 6.15, 0.55], [5.22, 3.14, 7.31], [8.12, 4.97, 1.2], [4.24, 8.67, 8.24], [7.29, 4.02, 3.29], [0.22, 5.95, 3.57], [3.67, 4.82, 4.82], [8.25, 1.88, 4.23], [1.01, 0.05, 5.26], [3.14, 2.48, 5.7], [1.55, 3.57, 0.29], [4.54, 5.54, 2.79], [6.66, 3.79, 5.42], [5.02, 2.88, 3.02], [8.44, 8.66, 2.92], [2.97, 3.46, 2.39], [8.6, 8.31, 7.11], [1.65, 8.61, 1.28], [3.77, 0.68, 2.14], [3.68, 7.15, 1.42], [1.13, 6.45, 5.81], [7.59, 7.5, 5.0], [3.26, 7.62, 5.91], [2.27, 7.36, 3.51], [2.59, 4.46, 7.0], [8.38, 2.1, 6.71], [3.66, 4.89, 0.46], [6.08, 3.69, 0.92], [5.78, 8.48, 1.64], [1.98, 1.39, 3.52], [4.58, 5.82, 7.06], [6.65, 0.84, 8.32], [6.34, 7.47, 7.17], [0.38, 5.72, 7.9], [0.59, 3.97, 5.04], [2.22, 7.04, 7.99], [6.87, 6.5, 2.79], [0.62, 3.25, 2.51], [6.94, 1.78, 2.06], [4.17, 2.25, 0.52], [7.94, 7.49, 0.67], [5.06, 0.76, 6.14], [1.36, 6.27, 1.44], [5.32, 6.78, 4.82]]}}, "density": {"method": "It's an input.", "g_per_cm3": 3.11}, "pressure": {"method": "The static pressure at that density, in r²SCAN+rVV10 by our DFT code.", "known_error": "It was within 1.5 GPa of VASP's in 19 films. It depends on the quench, and isn't a prediction of a deposited film's stress.", "caution": "Some of these results are doubtful; see the notes after them.", "gpa": 11.9, "notes_on_the_results": {"caution": ["At this density the quenched network is strongly compressed, so the values below aren't those of a film that is free of stress."]}}, "thermal_conductivity": {"method": "Calculated by the harmonic theory of Allen and Feldman, in r²SCAN+rVV10 without spin, by our plane-wave PAW DFT code. That relaxed the cell's atoms again at its volume, to 0.003 eV/Å, and found its force constants by perturbation theory, at 500 eV and the k-point (¼, ¼, ¼). They were interpolated to 4×4×4 wavevectors, with the long-ranged forces of the Born charges. A mode's diffusivity sums its couplings to the others by the heat flux, and we gave that sum's delta function a Gaussian's standard deviation of 2.6 meV, which is four spacings of the lower half of the modes. The modes have Bose–Einstein statistics, and the structure is frozen at every temperature. Anharmonicity, the long free paths of sound waves, any electrons' heat and a film's interfaces are left out.", "known_error": "It failed its check, and can read far too low. For 17 films of silicon nitride, silicon and carbon at room temperature, it gave a median 0.7 of the measured value, and 0.4 to 1.0 for eight in ten. It told them apart no better than one constant does. Hydrogenated silicon came out at a third of the measured value, and a bulk diamond-like carbon at under a tenth. Three carbon films read 0.8 to 1.5 at room temperature, and 0.4 to 0.9 at 100 K.", "cautions": ["Some of these results are doubtful; see the notes after them."], "at_300_k_w_per_m_k": 2.28, "along_x_y_and_z_at_300_k_w_per_m_k": [2.07, 1.85, 2.91], "by_temperature_w_per_m_k": {"100 K": 0.503, "150 K": 0.972, "200 K": 1.46, "250 K": 1.9, "300 K": 2.28, "400 K": 2.85, "500 K": 3.22, "600 K": 3.47}, "notes_on_the_results": {"cautions": ["In this cell, the Bragg reflections are near or over our limit for a glass, so there may be some crystalline order.", "In this cell, halving or doubling the Gaussian changes the value at 300 K by 14%.", "In this cell, halving or doubling the Gaussian changes the value at 100 K by 43%."]}}, "dielectric_response": {"method": "Perturbation theory in r²SCAN+rVV10 by our DFT code, on a shifted 2×2×2 mesh, with the ions' part from the harmonic modes at Γ. One soft mode can dominate that part in a cell.", "known_error": "These weren't checked against measurements, and defect levels in a quenched cell's gap can inflate them. In 16 cells the electronic constant was a median 7% above that of a method in VASP, and the static one 11%.", "electronic_dielectric_constant": 5.31, "static_dielectric_constant": 9.28, "mean_born_charges_e": {"B": 2.0, "C": 0.15, "N": -2.11}}, "run_times": ["r²SCAN+rVV10 relaxation, perturbation theory with a field and Allen–Feldman sums in our DFT code (101 atoms): 316 s on 16 vCPUs (AMD EPYC)."]}